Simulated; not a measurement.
{"formula": "SrCaSi", "space_group": "P4/nmm", "property": "refractive index and optical absorption", "method": {"name": "r²SCAN by independent particles, moved to HSE06's gap, without excitons, local fields, phonons or spin–orbit coupling", "program": "dft", "known_error": "In our tests on 54 crystals with direct gaps over 1.2 eV, it missed the refractive index measured below the gap by 3% on average, while Abbe numbers were about a quarter too high, and absorption near the edge was often only half the measured."}, "caution": "Some of these results are doubtful; see the notes after them.", "structure": {"origin_choice": 2, "cell": {"a": 5.224, "c": 7.392}, "sites": [["Sr", "2a", 0.75, 0.25, 0], ["Ca", "2b", 0.75, 0.25, 0.5], ["Si", "2c", 0.25, 0.25, 0.2639]], "relaxed_in": "r²SCAN", "starting_structure": "a calculated one from the Alexandria database"}, "values": {"refractive_index_at_long_wavelengths": 3.16, "electronic_permittivity": 9.96, "refractive_index_at_589_nm": 3.24, "refractive_index_at_589_nm_by_polarisation": {"across c": 3.23, "along c": 3.26}, "birefringence_at_long_wavelengths": 0.037, "birefringence_at_589_nm": 0.038, "abbe_number": null, "onset_of_direct_absorption_at_1_per_μm_eV": 0.98, "onset_above_band_gap_eV": 0.12, "onset_of_direct_absorption_at_10_per_μm_eV": 1.3, "direct_absorption_at_589_nm_per_μm": 12, "efficiency_of_an_ideal_solar_cell_0.5_μm_thick_by_direct_absorption_percent": 25.9}, "ground_state": {"method": "r²SCAN", "program": "dft", "energy_above_hull_meV_per_atom": 60, "magnetic_order": "none"}, "notes_on_the_results": {"notes": ["Every transition is moved up by 0.26 eV, which makes the least direct gap 0.94 eV, as in HSE06. The band gap in HSE06 is 0.85 eV, and without phonons nothing is absorbed between the two.", "The transition across r²SCAN's least direct gap, at Γ, is weak: its Kane energy 2|p|²/m is 0.63 eV, as a mean over polarisations (0.94 across c and 0.00 along c). That is summed over the 2 transitions within about 0.03 eV of the lowest. The first transition at that point whose mean Kane energy is 1 eV or more lies 1.32 eV higher.", "Some polarisation reaches 1 per μm at 0.96 eV, and at 1.10 eV all of them do, a spread of 0.14 eV. By axis, it is first reached at 0.96 eV across c and 1.10 eV along c.", "Up to 8 eV, the mean ε₂, smoothed by 0.1 eV, has peaks of 6.2 at 1.6 eV, 15 at 2.9 eV, 13 at 3.5 eV and 8.4 at 5.0 eV.", "Light of 589 nm lies above the direct gap, so the index there is the real part of a complex one, which we haven't tested and which can change fast with the wavelength. The mean index rises by 0.7641 from 656 to 486 nm, for an Abbe number of 2.9, which doesn't count, since the crystal absorbs at or near those wavelengths.", "Sunlight (AM1.5G) offers 52.2 mA/cm² above the band gap of 0.85 eV, of which a film 500 nm thick on a mirror, with no reflection at its front, absorbs 49.6 by direct transitions. With only the radiative loss of a perfect absorber with that gap, a film's efficiency would be 25.9%.", "The onsets share the error of HSE06's gap. In our tests on 27 semiconductors to which it gave under 1 eV, HSE06 missed the measured gap by 0.2 eV on average.", "The remaining notes are on the crystal's structure and ground state.", "The crystal lies 60 meV per atom above another structure of this formula, a measured one (COD 1528697) in space group Pnma.", "At its size, the gap in r²SCAN is typically 20 to 40% too narrow, by our tests, and can be under half the real one."]}, "run_times": {"this_property": ["HSE06 single point with band energies (6 atoms, 72 k-points, bands at 3 k-points): 9 s on 16 vCPUs (AMD EPYC).", "r²SCAN single point with independent-particle optics (6 atoms, 150 k-points, 75-point k-mesh for the optics, 80 bands, k·p interpolation between the k-points): 34 s on 4 vCPUs (AMD EPYC).", "r²SCAN single point with independent-particle optics (6 atoms, 150 k-points, 1 k-point for the optics, 31 empty bands): 11 s on 4 vCPUs (AMD EPYC).", "Together these used 5.4 vCPU-minutes."]}}